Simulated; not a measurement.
{"series": "CH3NCHC(CH2)OH* → CH3NCHC(CH2)O* + H*, on the clean faces of conductors", "what_changes": "the face", "about": "These values are gathered from the members' own records, and the series may have further members that aren't given here. A pair of members is compared in the methods that have both. The methods disagree on it if two put it in opposite orders, each by more than any stated margin, and it's otherwise too close to tell if one is within that margin. Signs are counted likewise. A percentage is null where the mean size is within the margin. Agreement between methods doesn't show that they're right.", "quantities": [{"quantity": "the reaction's energy, in eV", "methods_and_checks": ["Plane-wave PAW DFT. rev-vdW-DF2 made the structures and vibrations, from starts that learned potentials proposed, and r²SCAN+rVV10, optB88-vdW and RPBE are single points on those structures. optB88-vdW is close kin to rev-vdW-DF2, so their agreement shows little, and RPBE has no dispersion, so it binds large fragments too weakly. A star marks what is adsorbed. Each fragment is alone in its cell on a clean face, where a film that grows is crowded and rough. Energies are electronic, with no zero-point energy unless they say so. Against 9 binding energies of H, O and small molecules on Ru, Rh and Ir, derived from measurements, the mean absolute error was 0.33 eV (29% of the mean size) in rev-vdW-DF2, 0.49 (43%) in r²SCAN+rVV10, 0.33 (29%) in optB88-vdW and 0.29 (25%) in RPBE. In rev-vdW-DF2, all of them were too strong. RPBE's error is mostly that of NH₃ and two alkanes, which it binds too weakly or not at all. In rev-vdW-DF2, 7 differences between them of over 0.2 eV (0.61 on average) were 25% off, and 100% had the right sign. So rev-vdW-DF2 missed our pass mark (0.2 eV and 25%, with differences under 50% off and 85% right in sign). Trends between faces are barely tested. No measured case had a halogen, a precursor or a large ligand, or was on Mo or a compound."], "members": [{"member": "NiSi(010)", "rev-vdW-DF2": -0.87, "r²SCAN+rVV10": -1.02, "optB88-vdW": -0.91, "RPBE": -0.78}, {"member": "δ-Ni₂Si(100)", "rev-vdW-DF2": -0.31, "r²SCAN+rVV10": -0.39, "optB88-vdW": -0.26, "RPBE": 0.04}], "agreement": {"margin": 0.05, "all methods but RPBE": {"on_each_member's_sign": {"agree": 2, "disagree": 0}, "on_each_pair's_order": {"agree": 1, "disagree": 0}}, "all methods": {"on_each_member's_sign": {"agree": 1, "disagree": 0, "too_close_to_tell": 1}, "on_each_pair's_order": {"agree": 1, "disagree": 0}}, "r²SCAN+rVV10 against rev-vdW-DF2": {"on_each_member's_sign": {"agree": 2, "disagree": 0}, "on_each_pair's_order": {"agree": 1, "disagree": 0}, "mean_difference": -0.115, "mean_absolute_difference_as_percent_of_the_mean_size": 19.5, "mean_absolute_difference_in_changes_between_members_as_percent_of_their_mean_size": 12.5}, "optB88-vdW against rev-vdW-DF2": {"on_each_member's_sign": {"agree": 2, "disagree": 0}, "on_each_pair's_order": {"agree": 1, "disagree": 0}, "mean_difference": 0.005, "mean_absolute_difference_as_percent_of_the_mean_size": 7.6, "mean_absolute_difference_in_changes_between_members_as_percent_of_their_mean_size": 16.1}, "RPBE against rev-vdW-DF2": {"on_each_member's_sign": {"agree": 1, "disagree": 0, "too_close_to_tell": 1}, "on_each_pair's_order": {"agree": 1, "disagree": 0}, "mean_difference": 0.22, "mean_absolute_difference_as_percent_of_the_mean_size": 37.3, "mean_absolute_difference_in_changes_between_members_as_percent_of_their_mean_size": 46.4}}}, {"quantity": "the barrier, as the rise from the reactants to the highest of them, the top and the products, in eV", "methods_and_checks": ["Plane-wave PAW DFT. rev-vdW-DF2 made the structures and vibrations, from starts that learned potentials proposed, and r²SCAN+rVV10, optB88-vdW and RPBE are single points on those structures. optB88-vdW is close kin to rev-vdW-DF2, so their agreement shows little, and RPBE has no dispersion, so it binds large fragments too weakly. A star marks what is adsorbed. Each fragment is alone in its cell on a clean face, where a film that grows is crowded and rough. Energies are electronic, with no zero-point energy unless they say so. Against 15 barriers of small molecules on Ru, Rh, Ir and NiAl, derived from measurements (three are those of functionals that match molecular beams, one of them RPBE), the mean absolute error was 0.41 eV (46% of the mean size) in rev-vdW-DF2, 0.50 (55%) in r²SCAN+rVV10, 0.35 (39%) in optB88-vdW and 0.16 (18%) in RPBE. On average rev-vdW-DF2 put the 7 from the gas 0.56 eV (77%) too low, the 5 splittings on the surface 0.29 eV (31%) too low and the 3 recombinations 0.28 eV (22%) too high. In rev-vdW-DF2, 29 differences between them of over 0.2 eV (0.87 on average) were 58% off, and 86% had the right sign. So rev-vdW-DF2 missed our pass mark (0.2 eV and 25%, with differences under 50% off and 85% right in sign). RPBE met it. Trends between faces are barely tested. No measured case had a halogen, a precursor or a large ligand, or was on Mo or a silicide."], "members": [{"member": "NiSi(010)", "rev-vdW-DF2": 0.31, "r²SCAN+rVV10": 0.32, "optB88-vdW": 0.32, "RPBE": 0.37}, {"member": "δ-Ni₂Si(100)", "rev-vdW-DF2": 0.83, "r²SCAN+rVV10": 0.98, "optB88-vdW": 0.85, "RPBE": 1.02}], "agreement": {"margin": 0.05, "all methods but RPBE": {"on_each_member's_sign": {"agree": 2, "disagree": 0}, "on_each_pair's_order": {"agree": 1, "disagree": 0}}, "all methods": {"on_each_member's_sign": {"agree": 2, "disagree": 0}, "on_each_pair's_order": {"agree": 1, "disagree": 0}}, "r²SCAN+rVV10 against rev-vdW-DF2": {"on_each_member's_sign": {"agree": 2, "disagree": 0}, "on_each_pair's_order": {"agree": 1, "disagree": 0}, "mean_difference": 0.08, "mean_absolute_difference_as_percent_of_the_mean_size": 14.0, "mean_absolute_difference_in_changes_between_members_as_percent_of_their_mean_size": 26.9}, "optB88-vdW against rev-vdW-DF2": {"on_each_member's_sign": {"agree": 2, "disagree": 0}, "on_each_pair's_order": {"agree": 1, "disagree": 0}, "mean_difference": 0.015, "mean_absolute_difference_as_percent_of_the_mean_size": 2.6, "mean_absolute_difference_in_changes_between_members_as_percent_of_their_mean_size": 1.9}, "RPBE against rev-vdW-DF2": {"on_each_member's_sign": {"agree": 2, "disagree": 0}, "on_each_pair's_order": {"agree": 1, "disagree": 0}, "mean_difference": 0.125, "mean_absolute_difference_as_percent_of_the_mean_size": 21.9, "mean_absolute_difference_in_changes_between_members_as_percent_of_their_mean_size": 25.0}}}]}